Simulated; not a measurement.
{"reaction": "Te(NMe2)2 → Te(NMe2) + NMe2", "what": "Loss of NMe2 from bis(dimethylamido)tellurium as a radical, in the gas", "ligands": {"NMe2": "dimethylamido"}, "about": "Each species is calculated as one uncharged molecule in vacuum, in its lowest form found, whatever its form in a real solid, liquid or vapour. Molecules are chosen to fill series, and some have never been made.", "series": ["Loss of NMe2 from M(NMe2)2 as a radical, in the gas", "Loss of X from TeX2 as a radical, in the gas", "Loss of NMe2 from Te(NMe2)Z as a radical, in the gas"], "method": {"program": "The DFT code, in Gaussian basis sets, with all electrons and scalar relativity (X2C).", "structures": "Shapes, conformers and spins were searched with the learned potential OrbMol-v2. The lowest few of each spin were then relaxed in PBE0-D3(BJ), which also gave the harmonic vibrations. That used x2c-TZVPPall on C and H, and the energies' basis on other atoms.", "energies": "Single points on those structures, each with a search for lower electronic states, in x2c-TZVPPall (quadruple zeta from K on) with added diffuse functions, and with no counterpoise correction. Open shells are unrestricted, and so is a singlet where that lowers it. Each species has the spin that is lowest in ωB97M-V, which is the main method. ωB97M(2) is a double hybrid.", "CCSD(T)": "On restricted Hartree–Fock orbitals, in x2c-TZVPPall, plus MP2's change on going to x2c-QZVPPall with added diffuse functions. Hf to Hg instead have cc-pwCVTZ-PP and cc-pwCVQZ-PP, with core potentials. The valence is correlated, with any shells just under it, and the rest is frozen. It isn't extrapolated to a complete basis.", "thermal_terms": "An ideal gas at 1 bar, of rigid rotors with PBE0-D3(BJ)'s unscaled harmonic vibrations. The entropy of modes under about 100 cm⁻¹ is damped by Grimme's formula. Only one conformer counts, so entropies and free energies of floppy molecules are rough. All the methods share these terms, and the spin–orbit shift.", "charges_and_bond_orders": "Intrinsic charges and spin populations come from the DFT code's own form of intrinsic atomic orbitals, and bond orders are Wiberg–Mayer indices in similar orbitals.", "spin_orbit_coupling": "Its shift is that of self-consistent two-component PBE0, in a triple-zeta basis with spin–orbit core potentials on heavy atoms. A light degenerate radical has its first-order lowering instead, and a free F, Cl or Br atom has its hydride's shift plus that lowering (an atom's from the DFT code's built-in PBE atom)."}, "check_against_measurements": "This reaction counts as unchecked, as the check had too few cases like it. On 36 measured main-group bond enthalpies (nearly all to H, halogens or alkyls, and none of them to Ga or In), ωB97M-V is off by a mean of 10 kJ/mol (3.1%), and passes the marks that were set beforehand.", "check_of_the_search": "Of 139 random reactions that were searched again, with 2.5 times the effort and other random starts, 0 of 263 species and 2 of 32 saddles came out over 4 kJ/mol lower. The largest fall in a barrier was 41 kJ/mol (13%). The reaction enthalpies moved by a mean of 0.1 kJ/mol (0.04%). That leaves out 1 whose repeat hadn't ended.", "products_less_reactants": {"enthalpy_at_298_K_kJ_per_mol": {"ωB97M-V": 173.5, "PBE0-D3(BJ)": 164.7, "r²SCAN-D4": 148.8, "ωB97M(2)": 184.9, "CCSD(T)": 184.4}, "agreement": "The 5 values agree on its sign. They span 36 kJ/mol, or 21% of ωB97M-V's.", "its_parts_kJ_per_mol": {"ωB97M-V electronic energy": 188.1, "spin–orbit shift": -3.9, "PBE0-D3(BJ) zero-point energy": -13.3, "heating to 298 K": 2.5}, "PBE0-D3(BJ)_entropy_at_298_K_J_per_mol_K": 197, "ωB97M-V_Gibbs_energy_at_1_bar_kJ_per_mol": {"298 K": 115, "500 K": 75, "700 K": 36}, "D3(BJ)_dispersion's_part_of_PBE0's_value_kJ_per_mol": 15.9}, "the_broken_bond_in_PBE0-D3(BJ)": {"ligand": "NMe2", "distances_Å": {"Te–N": 2.005}, "bond_order": 0.88, "relaxed_force_constant_N_per_m": 250, "ligand's_intrinsic_charge_e": -0.3, "ligand's_Bader_charge_e": -0.46, "electronic_energy_to_part_the_unrelaxed_fragments_kJ_per_mol": 186, "their_relaxation_afterwards_kJ_per_mol": {"the rest": -5, "the ligand": -2}}, "ceilings_on_the_rate": {"method": "A rough ceiling, as no path was searched: the equilibrium constant, times the rate at which the two products would rejoin if every collision of hard spheres 5 Å across did so, and at most kT/h. A barrier to rejoining, a change of spin or the need to line up makes the real rate lower, perhaps by powers of ten. It's the forward rate alone, in the high-pressure limit, so a small molecule at a reactor's pressure can be far slower, and a surface far faster. The rates aren't checked against measurements, and an error of 10 kJ/mol changes one 8-fold at 300 °C. The methods share their entropies, whose error can be tenfold too, and isn't in the spread.", "200 °C": {"log10_of_the_rate_per_s": {"ωB97M-V": 1.0, "PBE0-D3(BJ)": 1.9, "r²SCAN-D4": 3.7, "ωB97M(2)": -0.3, "CCSD(T)": -0.2}, "spread_across_methods_in_powers_of_ten": 4.0, "in_ωB97M-V": {"set_by": "the products' parting", "ΔH_kJ_per_mol": 172, "log10_of_the_prefactor_of_exp(−ΔH/RT)_per_s": 19.9}}, "300 °C": {"log10_of_the_rate_per_s": {"ωB97M-V": 4.3, "PBE0-D3(BJ)": 5.0, "r²SCAN-D4": 6.5, "ωB97M(2)": 3.2, "CCSD(T)": 3.3}, "spread_across_methods_in_powers_of_ten": 3.3, "in_ωB97M-V": {"set_by": "the products' parting", "ΔH_kJ_per_mol": 171, "log10_of_the_prefactor_of_exp(−ΔH/RT)_per_s": 19.8}}, "400 °C": {"log10_of_the_rate_per_s": {"ωB97M-V": 6.5, "PBE0-D3(BJ)": 7.2, "r²SCAN-D4": 8.5, "ωB97M(2)": 5.7, "CCSD(T)": 5.7}, "spread_across_methods_in_powers_of_ten": 2.8, "in_ωB97M-V": {"set_by": "the products' parting", "ΔH_kJ_per_mol": 170, "log10_of_the_prefactor_of_exp(−ΔH/RT)_per_s": 19.7}}}, "species": [{"species": "Te(NMe2)2", "name": "bis(dimethylamido)tellurium", "formula": "C4H12N2Te", "spin": "singlet", "starts_relaxed": {"by the learned potential": 32, "by DFT, until clearly higher": 2}, "in_PBE0-D3(BJ)": {"bonds_to_the_centre": [{"ligand": "NMe2", "count": 2, "distances_Å": {"Te–N": 2.005}, "bond_order": 0.88, "relaxed_force_constant_N_per_m": 250, "ligand's_intrinsic_charge_e": -0.3}], "angles_degrees": {"N–Te–N": [106]}, "centre's_charge_e": {"intrinsic": 0.6, "Bader": 0.92}, "dipole_moment_D": 1.4, "highest_filled_level_eV": -5.94, "orbital_gap_eV": 5.58, "zero_point_energy_kJ_per_mol": 429.7, "entropy_at_298_K_J_per_mol_K": 414, "strongest_harmonic_infrared_bands_[cm⁻¹,km/mol]": [[979, 94], [1232, 75], [2973, 93], [2979, 206], [3033, 222]], "atoms_Å": "Te 0.000 0.000 0.000; C -0.372 -2.727 1.159; N 0.226 -1.991 0.067; C 1.473 -2.570 -0.379; H -1.323 -2.277 1.440; H -0.559 -3.761 0.847; H 0.270 -2.763 2.051; H 2.238 -2.597 0.411; H 1.871 -2.006 -1.221; H 1.304 -3.603 -0.706; C 0.739 0.574 2.837; N 1.151 0.749 1.462; C 2.587 0.726 1.303; H -0.346 0.631 2.915; H 1.170 1.371 3.454; H 1.066 -0.386 3.262; H 3.038 -0.224 1.625; H 2.854 0.894 0.260; H 3.037 1.524 1.906"}}, {"species": "Te(NMe2)", "name": "(dimethylamido)tellurium", "formula": "C2H6NTe", "spin": "doublet", "⟨S²⟩_in_ωB97M-V": 0.756, "starts_relaxed": {"by the learned potential": 16, "by DFT, until clearly higher": 1}, "in_PBE0-D3(BJ)": {"bonds_to_the_centre": [{"ligand": "NMe2", "count": 1, "distances_Å": {"Te–N": 1.976}, "bond_order": 1.2, "relaxed_force_constant_N_per_m": 360, "ligand's_intrinsic_charge_e": -0.09}], "centre's_charge_e": {"intrinsic": 0.09, "Bader": 0.3}, "centre's_intrinsic_spin_population": 0.65, "dipole_moment_D": 2.3, "highest_filled_level_eV": -5.75, "orbital_gap_eV": 2.91, "zero_point_energy_kJ_per_mol": 213.6, "entropy_at_298_K_J_per_mol_K": 331, "strongest_harmonic_infrared_bands_[cm⁻¹,km/mol]": [[1010, 42], [1242, 30], [1479, 29], [3000, 158], [3044, 59]], "atoms_Å": "Te 0.000 0.000 0.000; C 2.833 0.816 -0.606; N 1.552 0.435 -1.143; C 1.490 0.418 -2.582; H 3.615 0.127 -0.950; H 3.107 1.824 -0.941; H 2.807 0.802 0.481; H 0.499 0.118 -2.913; H 2.227 -0.284 -2.991; H 1.714 1.411 -2.989"}}, {"species": "NMe2", "name": "dimethylaminyl radical", "formula": "C2H6N", "smiles": "C[N]C", "spin": "doublet", "⟨S²⟩_in_ωB97M-V": 0.754}], "run_times": ["search over shapes, conformers and spins, with the learned potential OrbMol-v2, 3 runs (9 to 19 atoms): 11 to 74 s each on 4 vCPUs (AMD EPYC).", "PBE0-D3(BJ) relaxations and vibrations, in the DFT code (19 atoms): 186 s on 8 vCPUs (AMD EPYC).", "single points in four functionals, with PBE0's charges and bond orders, in the DFT code (19 atoms): 111 s on 8 vCPUs (AMD EPYC).", "PBE0-D3(BJ) relaxations and vibrations, in the DFT code, 2 runs (9 to 10 atoms): 16 to 183 s each on 4 vCPUs (AMD EPYC).", "single points in four functionals, with PBE0's charges and bond orders, in the DFT code, 2 runs (9 to 10 atoms): 31 to 97 s each on 4 vCPUs (AMD EPYC).", "PBE0 single points without and with spin–orbit coupling, in the DFT code (19 atoms): 15 s on 8 vCPUs (AMD EPYC).", "CCSD(T) in a triple-zeta basis, and MP2 in a quadruple-zeta one, in the DFT code, 2 runs (10 to 19 atoms): 109 to 220 s each on 16 vCPUs (AMD EPYC).", "PBE0 single points without and with spin–orbit coupling, in the DFT code, 2 runs (9 to 10 atoms): 23 to 53 s each on 4 vCPUs (AMD EPYC).", "CCSD(T) in a triple-zeta basis, and MP2 in a quadruple-zeta one, in the DFT code (9 atoms): 28 s on 8 vCPUs (AMD EPYC).", "PBE0-D3(BJ) single points of the two unrelaxed fragments, in the DFT code (10 atoms): 17 s on 4 vCPUs (AMD EPYC)."]}